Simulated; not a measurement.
{"formula": "Bi2Se", "space_group": "P-3m1", "property": "surface energy and work function", "of": {"face": "(0 1 -1 2)", "termination": "Bi, with Bi at 0.48 Å and Se at 0.66 Å beneath it as cut"}, "method": {"name": "r²SCAN+rVV10 on a slab", "program": "dft", "known_error": "In our r²SCAN tests, work functions were 0.2 eV too low on average and up to 0.7 (37 faces of 16 crystals), and five elements' mean surface energies within 21% of measurement; compounds' are untested."}, "notes": ["The surface stress is rough: in our test on one face of a metal, it went from 0.8 to 1.9 N/m with the mesh and the thickness.", "Layers, chains or molecules can stay where the learned potential left them, with forces under the limit, so the outer atoms' moves are unsure.", "The cut parts a slightly buckled plane of atoms, and a face that ends in the whole plane can have very different values.", "The cut breaks 4.8 Bi–Se (2.90 to 3.09 Å) and 2.4 Bi–Bi (3.02 Å) bonds per nm², besides 2.4 Bi–Se (3.52 Å) contacts, for the two new faces together.", "The slab is bare and stoichiometric. A learned potential (PET-OMat) chose its cut and starting positions, from which r²SCAN+rVV10 relaxed it, with its middle held. A reconstruction may have been missed, and no other thickness was tried.", "The values leave out spin–orbit coupling."], "caution": "The crystal's structure or ground state is in some doubt; see the notes after the results.", "values": {"surface_energy_J_per_m2": 0.55, "work_function_eV": 4.21, "tensile_surface_stress_averaged_over_directions_N_per_m": 0.4, "outer_atoms_move_out_from_slab_middle_A": {"Bi": -0.35}}, "structure": {"cell": {"a": 4.328, "c": 17.605}, "sites": [["Bi", "2c", 0, 0, 0.3276], ["Bi", "2d", "1/3", "2/3", 0.1028], ["Bi", "2d", "1/3", "2/3", 0.4239], ["Se", "1a", 0, 0, 0], ["Se", "2d", "1/3", "2/3", 0.8134]], "relaxed_in": "r²SCAN+rVV10", "starting_structure": "a guess, made by putting other elements into a structure that a learned potential had relaxed, and scaling its cell", "slab": {"atoms": 27, "thickness_A": 10.3, "surface_cell": {"a": 4.33, "b": 19.13, "gamma": 90.0}}}, "ground_state": {"method": "r²SCAN+rVV10", "program": "dft", "energy_above_hull_meV_per_atom": 7, "magnetic_order": "none"}, "notes_on_the_results": {"notes": ["Another cut of this face gives 0.52 J/m², as the mean of its two sides.", "The remaining notes are on the crystal's structure and ground state.", "The ground state's bands, in r²SCAN+rVV10, touch or overlap only slightly, and that functional can close a real gap.", "Spin–orbit coupling takes the ground state's density of states at the Fermi level from 0.05 to 0.08 per eV per atom."]}, "run_times": {"this_property": ["The learned potential PET-OMat, first guess at the structure, which DFT may not use (9 atoms): 10 s on 4 vCPUs (Intel Xeon).", "The learned potential PET-OMat, screening and relaxations of candidate slabs, 3 runs (at most 128 atoms): from 46 s (1 face) to 4.4 min (14 faces) on 16 vCPUs, summing to 6.3 min.", "r²SCAN+rVV10 relaxation in a fixed cell, 5 runs (cell with vacuum): from 10 s (9 atoms, 81 k-points, 7 steps) to 92 s (27 atoms, 18 k-points, 7 steps) on 16 vCPUs (AMD EPYC), summing to 4.1 min.", "r²SCAN+rVV10 single point, 2 runs (9 atoms, 169 k-points, cell with vacuum): 16 to 24 s each on 4 vCPUs (AMD EPYC).", "r²SCAN+rVV10 single point, 6 runs: from 11 s (9 atoms, 676 k-points) to 51 s (27 atoms, 39 k-points, cell with vacuum) on 16 vCPUs (AMD EPYC), summing to 3.7 min.", "Together these used 3.8 vCPU-hours.", "These runs were for 5 cuts of its faces together."]}}